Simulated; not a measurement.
{"formula": "Be2B", "space_group": "Fm-3m", "property": "formation and cohesive energy", "units": {"formation energy": "eV per atom", "cohesive energy": "eV per atom"}, "notes": ["The measured volume is a single paper's, mostly at room temperature, and other papers' can differ from it by 1 or 2%.", "These energies are for 0 K, without zero-point motion, and without spin–orbit coupling unless their method names it.", "The starting structure is a measured one from the Crystallography Open Database, with 3 atoms in the primitive cell.", "A method without structure_from relaxed the crystal itself. Its time sums all of its runs on this crystal, with any search of magnetic orders. A method with structure_from starts from that ground state, whose runs its time leaves out, and so does one with relaxed_again_from, which then relaxes the crystal by its own method. Runs on elements and free atoms, which many crystals share, are mostly left out too. Machines differ, so like runs' times can differ severalfold. K-points are counted before symmetry."], "calculated": {"the local density approximation": [{"method": "LDA", "program": "our DFT code", "notes": ["Its PAW files were made for PBE, and in tests two programs' LDA formation energies typically differed by 0.01 eV per atom, and by 0.02 in oxides."], "values": {"formation energy": 0.047}, "volume_above_measured_percent": -10.2, "vCPU_hours": 0.0089, "longest_run": "Our DFT code, LDA relaxation (3 atoms, 21×21×21 k-mesh, 4 steps): 3 s on 4 vCPUs (AMD EPYC)"}], "GGAs": [{"method": "AM05", "program": "VASP 6.6.1", "values": {"formation energy": 0.082}, "volume_above_measured_percent": -7.2}, {"method": "BLYP", "program": "our DFT code", "values": {"formation energy": -0.049}, "volume_above_measured_percent": -5.3, "vCPU_hours": 0.012, "longest_run": "Our DFT code, BLYP relaxation (3 atoms, 20×20×20 k-mesh, 4 steps): 5 s on 4 vCPUs (Intel Xeon)"}, {"method": "PBE", "program": "our DFT code", "values": {"formation energy": 0.042}, "volume_above_measured_percent": -6.3, "vCPU_hours": 0.014, "longest_run": "Our DFT code, PBE relaxation (3 atoms, 21×21×21 k-mesh, 4 steps): 6 s on 4 vCPUs (Intel Xeon)"}, {"method": "PBEsol", "program": "our DFT code", "values": {"formation energy": 0.052}, "volume_above_measured_percent": -7.3, "vCPU_hours": 0.012, "longest_run": "Our DFT code, PBEsol relaxation (3 atoms, 21×21×21 k-mesh, 4 steps): 5 s on 4 vCPUs (Intel Xeon)"}, {"method": "revPBE", "program": "our DFT code", "values": {"formation energy": 0.041}, "volume_above_measured_percent": -4.6, "vCPU_hours": 0.011, "longest_run": "Our DFT code, revPBE relaxation (3 atoms, 20×20×20 k-mesh, 4 steps): 3 s on 4 vCPUs (AMD EPYC)"}, {"method": "RPBE", "program": "our DFT code", "values": {"formation energy": 0.041}, "volume_above_measured_percent": -4.2, "vCPU_hours": 0.011, "longest_run": "Our DFT code, RPBE relaxation (3 atoms, 12×12×12 k-mesh, 4 steps): 3 s on 4 vCPUs (Intel Xeon)"}], "GGAs with dispersion forces": [{"method": "BEEF-vdW", "program": "VASP 6.6.1", "values": {"formation energy": 0.048}, "volume_above_measured_percent": -6.5}, {"method": "optB86b-vdW", "program": "VASP 6.6.1", "values": {"formation energy": 0.016}, "volume_above_measured_percent": -6.3}, {"method": "optB88-vdW", "program": "VASP 6.6.1", "values": {"formation energy": -0.018}, "volume_above_measured_percent": -6.5}, {"method": "PBE+D3", "program": "our DFT code", "values": {"formation energy": 0.059}, "volume_above_measured_percent": -10.2, "vCPU_hours": 0.012, "longest_run": "Our DFT code, PBE+D3 relaxation (3 atoms, 12×12×12 k-mesh, 5 steps): 3 s on 4 vCPUs (Intel Xeon)"}, {"method": "rev-vdW-DF2", "program": "VASP 6.6.1", "values": {"formation energy": 0.018}, "volume_above_measured_percent": -6.6}, {"method": "revPBE+D3", "program": "our DFT code", "values": {"formation energy": 0.075}, "volume_above_measured_percent": -12.5, "vCPU_hours": 0.016, "longest_run": "Our DFT code, revPBE+D3 relaxation (3 atoms, 21×21×21 k-mesh, 4 steps): 6 s on 4 vCPUs (Intel Xeon)"}, {"method": "rVV10", "program": "VASP 6.6.1", "values": {"formation energy": 0.069}, "volume_above_measured_percent": -6.6}, {"method": "vdW-DF-cx", "program": "VASP 6.6.1", "values": {"formation energy": 0.027}, "volume_above_measured_percent": -5.4}, {"method": "vdW-DF2", "program": "VASP 6.6.1", "values": {"formation energy": 0.002}, "volume_above_measured_percent": -5.9}, {"method": "vdW-DF3-opt2", "program": "VASP 6.6.1", "values": {"formation energy": 0.018}, "volume_above_measured_percent": -7.1}], "meta-GGAs": [{"method": "LAK", "program": "VASP 6.6.1", "values": {"formation energy": 0.091}, "volume_above_measured_percent": -6.2}, {"method": "MS2", "program": "VASP 6.6.1", "values": {"formation energy": 0.072}, "volume_above_measured_percent": -7.1}, {"method": "revTPSS", "program": "VASP 6.6.1", "notes": ["In our tests this functional took one or more elements, which it isn't run on, to energies that seem too low by over 0.1 eV per atom. A compound could do the same."], "values": {"formation energy": 0.061}, "volume_above_measured_percent": -7.0}, {"method": "r²SCAN", "program": "our DFT code", "values": {"formation energy": 0.052, "cohesive energy": 4.54}, "volume_above_measured_percent": -6.2, "vCPU_hours": 0.014, "longest_run": "Our DFT code, r²SCAN relaxation (3 atoms, 21×21×21 k-mesh, 4 steps): 4 s on 4 vCPUs (AMD EPYC)"}, {"method": "r²SCAN", "program": "VASP 6.6.1", "values": {"formation energy": 0.05, "cohesive energy": 4.54}, "volume_above_measured_percent": -6.0}, {"method": "r²SCAN+D3", "program": "our DFT code", "values": {"formation energy": 0.061}, "volume_above_measured_percent": -8.0, "vCPU_hours": 0.018, "longest_run": "Our DFT code, r²SCAN+D3 relaxation (3 atoms, 12×12×12 k-mesh, 5 steps): 5 s on 4 vCPUs (Intel Xeon)"}, {"method": "r²SCAN+D4", "program": "our DFT code", "values": {"formation energy": 0.045}, "volume_above_measured_percent": -7.1, "vCPU_hours": 0.014, "longest_run": "Our DFT code, r²SCAN+D4 relaxation (3 atoms, 21×21×21 k-mesh, 4 steps): 5 s on 4 vCPUs (AMD EPYC)"}, {"method": "r²SCAN+rVV10", "program": "our DFT code", "values": {"formation energy": 0.053, "cohesive energy": 4.64}, "volume_above_measured_percent": -6.4, "vCPU_hours": 0.022, "longest_run": "Our DFT code, r²SCAN+rVV10 relaxation (3 atoms, 12×12×12 k-mesh, 4 steps): 5 s on 4 vCPUs (Intel Xeon)"}, {"method": "SCAN", "program": "VASP 6.6.1", "values": {"formation energy": 0.045}, "volume_above_measured_percent": -6.6}], "hybrid functionals": [{"method": "B3LYP", "program": "our DFT code", "values": {"formation energy": 0.017}, "volume_above_measured_percent": -6.5, "vCPU_hours": 0.12, "longest_run": "Our DFT code, B3LYP relaxation (3 atoms, 10×10×10 k-mesh, 4 steps): 22 s on 16 vCPUs (Intel Xeon)"}, {"method": "HSE06", "program": "our DFT code", "values": {"formation energy": 0.087}, "volume_above_measured_percent": -6.9, "vCPU_hours": 0.53, "longest_run": "Our DFT code, HSE06 relaxation (3 atoms, 10×10×10 k-mesh, 4 steps): 1.9 min on 16 vCPUs (AMD EPYC)"}, {"method": "HSE06+D3", "program": "our DFT code", "values": {"formation energy": 0.106}, "volume_above_measured_percent": -10.6, "vCPU_hours": 0.14, "longest_run": "Our DFT code, HSE06+D3 relaxation (3 atoms, 10×10×10 k-mesh, 5 steps): 26 s on 16 vCPUs (Intel Xeon)"}, {"method": "HSEsol", "program": "our DFT code", "values": {"formation energy": 0.094}, "volume_above_measured_percent": -7.6, "vCPU_hours": 0.11, "longest_run": "Our DFT code, HSEsol relaxation (3 atoms, 10×10×10 k-mesh, 4 steps): 21 s on 16 vCPUs (Intel Xeon)"}, {"method": "PBE0", "program": "our DFT code", "values": {"formation energy": 0.109}, "volume_above_measured_percent": -7.0, "vCPU_hours": 0.1, "longest_run": "Our DFT code, PBE0 relaxation (3 atoms, 10×10×10 k-mesh, 4 steps): 19 s on 16 vCPUs (Intel Xeon)"}, {"method": "r²SCAN0", "program": "our DFT code", "values": {"formation energy": 0.119}, "volume_above_measured_percent": -6.8, "vCPU_hours": 0.097, "longest_run": "Our DFT code, r²SCAN0 relaxation (3 atoms, 10×10×10 k-mesh, 4 steps): 18 s on 16 vCPUs (AMD EPYC)"}, {"method": "r²SCANh", "program": "our DFT code", "values": {"formation energy": 0.079}, "volume_above_measured_percent": -6.5, "vCPU_hours": 0.093, "longest_run": "Our DFT code, r²SCANh relaxation (3 atoms, 10×10×10 k-mesh, 4 steps): 17 s on 16 vCPUs (AMD EPYC)"}]}, "without_a_value": [{"methods": ["OFR2 in VASP"], "why": "Our set-up doesn't run it."}]}